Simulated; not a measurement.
{"formula": "Ag2Ga2GeO6", "space_group": "C2/m", "property": "electronic permittivity and Born charges", "method": {"name": "HSE06 perturbation theory, with the ions held, on the structure from r²SCAN", "program": "dft", "known_error": "In our tests of HSE06 on 19 crystals without moments, the electronic permittivity was typically 2% from the measured one, and at worst 35% too low."}, "notes": ["The indices and the reflectance, at normal incidence, hold well below the gap and above the vibrations, and the polarisability is by Clausius and Mossotti's relation. A single permittivity is a mean over directions, and the single index and the reflectance follow from the mean electronic permittivity. The principal indices are listed lowest first, and the birefringence is their spread.", "Tensors have x along a and y in the plane of a and b, and a Born tensor is that of the atom at its site's listed position, with a row for each direction of the field. An element's sites are numbered in the structure's order.", "The structure's stability wasn't tested in HSE06.", "The remaining notes are on the crystal's structure and ground state.", "r²SCAN puts Cu's and Ag's filled d levels too high, so such a compound's gap is typically 0.8 to 1.5 eV too narrow, and can close."], "caution": "Some of these results are doubtful; see the notes after them.", "structure": {"cell": {"a": 5.076, "b": 8.806, "c": 6.344, "beta": 101.43}, "sites": [["Ag", "4g", 0, 0.1659, 0], ["Ga", "4h", 0, 0.3377, 0.5], ["Ge", "2c", 0, 0, 0.5], ["O", "4i", 0.3538, 0, 0.6552], ["O", "8j", 0.1175, 0.1634, 0.3379]], "relaxed_in": "r²SCAN", "starting_structure": "a calculated one from the Alexandria database"}, "values": {"electronic_permittivity": 3.81, "refractive_index": 1.95, "principal_refractive_indices": [1.925, 1.963, 1.968], "birefringence": 0.043, "reflectance_below_the_gap": 0.104, "electronic_polarisability_Å3_per_formula_unit": 16.1, "electronic_permittivity_tensor": [[3.85, 0, -0.02], [0, 3.87, 0], [-0.02, 0, 3.71]], "born_charges_e": [{"site": "Ag", "mean": 1.13, "tensor": [[0.73, 0, -0.02], [0, 0.73, 0], [0.04, 0, 1.92]]}, {"site": "Ga", "mean": 3.07, "tensor": [[3.56, 0, 0.01], [0, 3.47, 0], [0.24, 0, 2.18]]}, {"site": "Ge", "mean": 3.77, "tensor": [[4.08, 0, -0.1], [0, 4.35, 0], [-0.65, 0, 2.88]]}, {"site": "O1", "mean": -1.96, "tensor": [[-2.35, 0, 0.08], [0, -2.13, 0], [-0.05, 0, -1.39]]}, {"site": "O2", "mean": -2.06, "tensor": [[-1.99, -0.14, -0.02], [-0.08, -2.13, 0.1], [0.05, 0.04, -2.08]]}]}, "ground_state": {"method": "r²SCAN", "program": "dft", "energy_above_hull_meV_per_atom": 53, "magnetic_order": "none"}, "notes_on_the_results": {"notes": ["Where the gap without exact exchange is narrow or closed, as it is here, HSE06's electronic permittivity can be far off."]}, "run_times": {"this_property": ["HSE06 single point (11 atoms, 75 k-points): 9 s on 16 vCPUs (AMD EPYC).", "HSE06 DFPT permittivity and Born charges with their ground state (11 atoms, 75 k-points, further k-points of its own for the field's response): 2.6 min on 16 vCPUs (Intel Xeon).", "Together these used 43 vCPU-minutes."]}}